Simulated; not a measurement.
{"formula": "Na2B2O4(OH)4·6H2O", "space_group": "P-1", "property": "one free layer's structure and bands, and the energy to peel it off the crystal", "method": {"name": "r²SCAN+rVV10, with HSE06 for the gap that is marked so", "program": "dft", "known_error": "In our tests its exfoliation energies lay within the wide scatter of measurements for three crystals and 35% under the one measurement for a fourth, the gaps of 11 monolayers were on average a fifth narrower than tunnelling spectra give on a substrate (which itself narrows them), and the ionisation energies of three dichalcogenides were within 0.15 eV of the usual values on a substrate, so that with the narrow gaps their affinities came out 0.4 to 0.6 eV too large, while wide-gap BN's ionisation energy was 1.5 eV too small. Those tests were all without HSE06."}, "notes": ["The layers touch through hydrogen atoms and may be held by hydrogen bonds, which hold none of the crystals in our tests.", "The layer's values leave out spin–orbit coupling.", "The shortest contact between the crystal's layers is H–O.", "The layer was relaxed with about 14 Å of vacuum between its images, keeping its symmetry, and wasn't tested for distortions or unstable vibrations. Its cell is converged to about 0.3% by its stress, with any steps made between relaxations in fixed cells.", "The space group and the ground state are the bulk crystal's, as are the sizes of the errors in the later notes, though their warnings about the method hold for the layer too.", "The remaining notes are on the crystal's structure and ground state.", "The gap in r²SCAN+rVV10 is typically 20 to 30% too narrow, by our tests."], "caution": "Some of these results are doubtful; see the notes after them.", "values": {"exfoliation_energy_meV_per_Å2": 39.2, "exfoliation_energy_meV_per_atom": 60, "layer_band_gap_eV": 4.8, "layer_gap_is_direct": true, "layer_valence_top_at": "Γ", "layer_conduction_bottom_at": "Γ", "layer_band_gap_hse06_eV": 5.7, "layer_ionisation_energy_eV": 5.72, "layer_electron_affinity_eV": 0.92, "layer_magnetic_order": "none", "layer_thickness_between_outermost_nuclei_Å": 4.56, "layer_strain_when_freed_percent": {"least": -3.5, "greatest": 1.6}, "layer_spacing_in_the_crystal_Å": 5.32, "shortest_contact_between_layers_Å": 1.73}, "structure": {"free_layer": {"layer_group_in_its_standard_setting": "p-1", "cell": {"a": 6.679, "b": 7.852, "gamma": 102.81}, "columns": ["element", "x", "y", "height_Å"], "atoms": [["Na", 0.0, 0.0, 0.0], ["Na", 0.5, 0.0, 0.0], ["H", 0.2162, 0.0561, -2.279], ["H", 0.7958, 0.1403, -2.196], ["H", 0.4636, 0.7508, -2.138], ["H", 0.9972, 0.6933, -1.558], ["H", 0.3378, 0.2226, -1.49], ["H", 0.7787, 0.7255, -1.443], ["H", 0.7447, 0.2711, -1.138], ["H", 0.0725, 0.4196, -1.031], ["H", 0.9275, 0.5804, 1.031], ["H", 0.2553, 0.7289, 1.138], ["H", 0.2213, 0.2745, 1.443], ["H", 0.6622, 0.7774, 1.49], ["H", 0.0028, 0.3067, 1.558], ["H", 0.5364, 0.2492, 2.138], ["H", 0.2042, 0.8597, 2.196], ["H", 0.7837, 0.9439, 2.279], ["B", 0.359, 0.5664, -0.796], ["B", 0.641, 0.4336, 0.796], ["O", 0.9198, 0.7851, -1.616], ["O", 0.2796, 0.0948, -1.438], ["O", 0.1529, 0.5316, -1.31], ["O", 0.4546, 0.4255, -1.306], ["O", 0.7984, 0.1631, -1.251], ["O", 0.4751, 0.7387, -1.186], ["O", 0.6573, 0.4423, -0.689], ["O", 0.3427, 0.5577, 0.689], ["O", 0.5249, 0.2613, 1.186], ["O", 0.2016, 0.8369, 1.251], ["O", 0.5454, 0.5745, 1.306], ["O", 0.8471, 0.4684, 1.31], ["O", 0.7204, 0.9052, 1.438], ["O", 0.0802, 0.2149, 1.616]], "relaxed_in": "r²SCAN+rVV10"}, "bulk_crystal": {"cell": {"a": 6.579, "b": 6.925, "c": 7.149, "alpha": 70.27, "beta": 79.7, "gamma": 65.02}, "sites": [["Na", "1a", 0, 0, 0], ["Na", "1d", 0.5, 0, 0], ["H", "2i", 0.009, 0.6703, 0.499], ["H", "2i", 0.0945, 0.1797, 0.2587], ["H", "2i", 0.1215, 0.5332, 0.2], ["H", "2i", 0.2453, 0.9262, 0.3313], ["H", "2i", 0.3337, 0.5916, 0.1596], ["H", "2i", 0.3342, 0.1288, 0.6463], ["H", "2i", 0.3187, 0.9005, 0.6795], ["H", "2i", 0.3178, 0.4698, 0.9212], ["B", "2i", 0.3087, 0.5089, 0.6305], ["O", "2i", 0.0642, 0.5975, 0.6321], ["O", "2i", 0.1877, 0.0509, 0.2115], ["O", "2i", 0.2017, 0.6126, 0.0975], ["O", "2i", 0.2844, 0.0163, 0.7429], ["O", "2i", 0.3672, 0.7094, 0.5354], ["O", "2i", 0.3884, 0.3647, 0.4969], ["O", "2i", 0.3962, 0.3866, 0.8241]], "relaxed_in": "r²SCAN+rVV10", "starting_structure": "a measured one from the Crystallography Open Database"}}, "ground_state": {"method": "r²SCAN+rVV10", "program": "dft", "energy_above_hull_meV_per_atom": 40, "magnetic_order": "none"}, "notes_on_the_results": {"notes": ["Where the edges lie is less sure than the gap, since other valleys may come close.", "In HSE06, by the DFT code, at the same positions and without spin–orbit coupling, the layer's gap is 5.70 eV, direct or nearly so. The crystal's gap in HSE06 is 6.49 eV.", "The lowest empty level lies so near the vacuum's that it may be a diffuse state, which spreads out from the layer's faces. Its depth, and so the gap and the affinity, can depend much on the functional."]}, "run_times": {"this_property": ["r²SCAN+rVV10 single point, 20 runs (34 atoms): from 5 s to 12 s (both of those: 60 k-points) on 16 vCPUs (AMD EPYC), summing to 2.6 min.", "r²SCAN+rVV10 relaxation in a fixed cell, 12 runs (34 atoms): from 14 s (60 k-points, 8 steps) to 28 s (60 k-points, 11 steps) on 16 vCPUs (AMD EPYC), summing to 3.6 min.", "r²SCAN+rVV10 single point with band energies, 2 runs (34 atoms, 12 k-points, cell with vacuum): 19 s (bands at 55 k-points) and 23 s (bands at 50 k-points) on 16 vCPUs (AMD EPYC).", "HSE06 single point (34 atoms, 6 k-points, cell with vacuum): 20 s on 32 vCPUs (AMD EPYC).", "HSE06 single point with band energies (34 atoms, 3×3×3 k-mesh, bands at 1 k-point): 19 s on 16 vCPUs (AMD EPYC).", "Together these used 2.1 vCPU-hours."]}}